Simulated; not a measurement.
{"subject": "Diffusion of one H adatom on Mo(100)", "series": ["Adatoms on Mo(100), in which the adatom changes", "H adatoms on metals' bcc (100) faces, in which the substrate's metal changes"], "substrate": "The cell has Mo₉₆ and one adatom, in 12.52 × 12.52 Å at 90°, and is 23.3 Å high. It was cut from the bcc crystal (a = 3.130 Å in PBEsol), and its lowest 32 atoms are held. The clean slab was relaxed in each semilocal method, also from one random shake, which found nothing lower by over 0.02 eV. No other reconstruction was tried, whatever the real face does.", "method": {"PBEsol": "Plane-wave PAW in the DFT code, with a cutoff of 510 eV (the middle of a smooth one), 3 × 3 k-points centred on Γ, Gaussian smearing of 0.15 eV extrapolated to zero, and a dipole correction. Sites and saddles were run without spin, unless a test of each found a lower magnetic state. Each site and saddle is converged to 0.03 eV/Å on DFT's own forces, and each saddle's DFT curvature along its path is negative or nearly zero, unless a doubt says otherwise. Forces had an SCF tolerance of 1e-6 eV an atom, which is looser than the default. Each energy had the default, and the program's search for lower electronic states. In a magnetic slab that search keeps the order of the slab's moments.", "r²SCAN+rVV10": "Converged in the same way at its own lattice constant (+0.4%), with a cutoff of 510 eV. PBEsol's points didn't give its barriers, so it had a search of its own, from those paths.", "RPBE": "Converged in the same way at its own lattice constant (+1.4%), with a cutoff of 510 eV. PBEsol's points didn't give its barriers, so it had a search of its own, from those paths.", "search": "The learned potential PET-MAD-S v1.6.0 and then PET-OMat-S v1.0.0, corrected to this case's 163 PBEsol points, proposed the structures. From 9 unlike places it found 7 sites and traced 18 paths between sites. Exchange with the surface's atoms isn't covered. Every energy here is DFT's, but which sites a saddle joins, and the stability of each point in other directions, rest on that corrected potential.", "left_out": "The energies have no zero-point or thermal part, and no spin–orbit coupling. The cell is neutral, and the surface has no defects but those named."}, "known_errors": ["Against 87 measured barriers on flat faces, mostly of metals, r²SCAN+rVV10's median error is 26% (0.08 eV), more often too high than too low, which misses our mark of 20%. Between cases that share an adatom or a substrate and differ by over 0.1 eV, it has the right order in 169 of 186 pairs, with a mean error of 47% of the mean difference. The measurements have errors too, and those of different laboratories sometimes differ severalfold. On the 67 that all three have, the median errors are 25% in r²SCAN+rVV10, 26% in PBEsol and 19% in RPBE.", "Against 26 measured adsorption energies of metal atoms, nearly all on metals, r²SCAN+rVV10's median error is 26% (0.53 eV; always guessing the measured median gives 15%), and it binds too strongly in 21. That misses our mark of 10%.", "A harder search from other starts, begun on another potential, was made for 24 random cases of this sort. It changed none of 31 barriers by over 0.03 eV, and 2 more had a value in only one of the searches. Rearranged structures are only met by chance, and it met one over 0.1 eV below the usual search's lowest in 1 of those cases. In one its lowest site was 1.6 eV (20%) higher.", "In 15 random cases on flat metals, two more layers with a finer k-mesh and more vacuum changed barriers by a mean of 0.01 eV (2% of their mean size) and at most 0.03 eV, and adsorption energies by a mean of 0.04 eV (1% or less of their mean size) and at most 0.14 eV. In 1 case the larger cell gave no barrier. In one more the two cells' lowest sites were unlike structures, 2.8 eV apart.", "In 11 random cases on flat metals, a wider cell changed barriers by a mean of 0.01 eV (3% of their mean size) and at most 0.07 eV, and adsorption energies by a mean of 0.04 eV (1% of their mean size) and at most 0.11 eV. In one more the two cells' lowest sites were unlike structures, 1.1 eV apart."], "meanings": "An adsorption energy is from the clean slab and the free atom, and is negative where the atom binds. A barrier for hopping is the highest saddle on the lowest route that was found from the adatom's lowest site to a copy of it, less that site's energy. A structure counts as rearranged, and not as a site, if an atom of the slab has left its place, or if the adatom lies over 2 Å below where it would touch the slab from above (by covalent radii).", "doubts": ["Some of these results are doubtful; see the notes after them."], "energies_eV": {"barrier for hopping, in the easiest direction": {"PBEsol": 0.192, "r²SCAN+rVV10": 0.264}, "barrier for hopping, in any other direction": {"PBEsol": 0.204, "r²SCAN+rVV10": 0.264}, "adsorption energy": {"PBEsol": -3.175, "r²SCAN+rVV10": -3.185, "RPBE": -2.928}}, "not_found": ["The barrier for hopping in the easiest direction isn't given in RPBE, as a DFT point beside its route lies far above that route's top.", "RPBE has no barrier for hopping in any other direction, as it didn't converge on a saddle at the top of the path."], "agreement_between_methods": ["The barrier for hopping spans 0.072 eV among these 2 methods, or 32% of their mean size.", "The adsorption energy spans 0.257 eV among these 3 methods, or 8% of their mean size.", "In PBEsol the saddle that is given here for another direction is the lower one, so there it gives the easiest direction's barrier.", "They agree on the sign of each energy that more than one of them gives."], "rates_per_second": {"about": "At 25, 100, 250 and 400 °C, for crossing one copy of that saddle from the site that its barrier counts from, by transition-state theory with no tunnelling or recrossing. The prefactors haven't been checked against measurements, and an error of 0.1 eV in a barrier changes a rate 49-fold at 25 °C and 5.6-fold at 400 °C.", "hopping, in the easiest direction": {"prefactor": "6.2e12, 7.8e12, 1.1e13, 1.4e13 (assumed to be kT/h, so these rates may be tenfold off or more)", "PBEsol": "3.5e9, 2.0e10, 1.5e11, 5.1e11", "r²SCAN+rVV10": "2.1e8, 2.1e9, 3.1e10, 1.5e11", "fastest_over_slowest": "16, 9.4, 4.9, 3.5"}, "hopping, in any other direction": {"prefactor": "6.2e12, 7.8e12, 1.1e13, 1.4e13 (assumed to be kT/h, so these rates may be tenfold off or more)", "PBEsol": "2.2e9, 1.4e10, 1.2e11, 4.2e11", "r²SCAN+rVV10": "2.1e8, 2.1e9, 3.1e10, 1.5e11", "fastest_over_slowest": "10, 6.5, 3.8, 2.8"}}, "routes_in_PBEsol": {"barrier for hopping, in the easiest direction": "On the corrected potential the route has 4 moves, of 0.2, 2.2, 2.2 and 0.2 Å, and advances by (3.1, -3.1) Å. A move of under 0.3 Å is the surface's own rearrangement, such as a dimer's flip. At its highest saddle it is mostly the surface's atoms that move.", "barrier for hopping, in any other direction": "On the corrected potential the route has 4 moves, of 0.2, 2.2, 2.2 and 0.2 Å, and advances by (3.1, 3.1) Å. A move of under 0.3 Å is the surface's own rearrangement, such as a dimer's flip. At its highest saddle it is mostly the surface's atoms that move."}, "sites_and_saddles_in_PBEsol": {"lowest site": {"place": "a bridge", "nearest_neighbours_A": "2 Mo at 1.89", "height_over_the_clean_slab's_outermost_atom_A": 1.18, "most_displaced_atom_of_the_slab": "Mo, by 0.29 Å", "adatom's_Bader_charge_e": -0.43, "adatom's_Hirshfeld_moment_muB": 0.0, "change_in_the_work_function_eV": -0.02, "atoms_around_the_adatom_A": "H 0.00 0.00 0.00; Mo 0.00 -1.48 -1.17; Mo 0.00 1.48 -1.17; Mo 1.58 0.00 -2.59; Mo -1.59 0.00 -2.59; Mo 3.12 1.63 -1.21; Mo -3.12 -1.64 -1.21; Mo 3.23 -1.71 -1.20; Mo -3.24 1.71 -1.20"}, "saddle of the hop in the easiest direction": {"energy_over_the_lowest_site_eV": 0.204, "place": "0.3 Å from a fourfold hollow", "nearest_neighbours_A": "1 Mo at 2.01, 1 Mo at 2.04, 1 Mo at 2.05", "height_over_the_clean_slab's_outermost_atom_A": 0.58, "most_displaced_atom_of_the_slab": "Mo, by 0.22 Å", "adatom's_Bader_charge_e": -0.43, "adatom's_Hirshfeld_moment_muB": 0.0, "change_in_the_work_function_eV": -0.05, "adatom's_rough_share_of_the_motion_along_the_path": 0.11, "atoms_around_the_adatom_A": "H 0.00 0.00 0.00; Mo -1.60 1.06 -0.59; Mo 1.58 1.14 -0.60; Mo 0.04 -0.42 -2.01; Mo -1.47 -1.91 -0.61; Mo 1.52 -2.13 -0.59; Mo 0.03 2.71 -1.98; Mo -3.10 -0.43 -1.99; Mo 3.16 -0.41 -1.98; Mo -1.53 1.15 -3.59; Mo 0.01 -3.56 -2.00; Mo 1.60 1.15 -3.60"}, "saddle of the hop in another direction": {"energy_over_the_lowest_site_eV": 0.192, "place": "0.2 Å from a fourfold hollow", "nearest_neighbours_A": "1 Mo at 2.02, 1 Mo at 2.06, 1 Mo at 2.10", "height_over_the_clean_slab's_outermost_atom_A": 0.61, "most_displaced_atom_of_the_slab": "Mo, by 0.09 Å", "adatom's_Bader_charge_e": -0.42, "adatom's_Hirshfeld_moment_muB": 0.0, "change_in_the_work_function_eV": -0.01, "adatom's_rough_share_of_the_motion_along_the_path": 0.09, "atoms_around_the_adatom_A": "H 0.00 0.00 0.00; Mo -1.49 -1.22 -0.60; Mo -0.03 0.23 -2.04; Mo 1.36 -1.48 -0.59; Mo -1.77 1.62 -0.59; Mo 1.61 1.86 -0.63; Mo -0.06 -2.94 -2.02; Mo 3.08 0.20 -2.01; Mo -3.19 0.19 -2.02; Mo -0.05 3.33 -2.02; Mo 1.52 -1.36 -3.61; Mo -1.61 -1.36 -3.61"}, "other site 1": {"energy_over_the_lowest_site_eV": 0.027, "place": "a bridge", "nearest_neighbours_A": "2 Mo at 1.90", "height_over_the_clean_slab's_outermost_atom_A": 1.42, "most_displaced_atom_of_the_slab": "Mo, by 0.12 Å", "adatom's_Bader_charge_e": -0.43, "adatom's_Hirshfeld_moment_muB": 0.0, "change_in_the_work_function_eV": 0.05, "atoms_around_the_adatom_A": "H 0.00 0.00 0.00; Mo 1.33 -0.10 -1.36; Mo -1.33 0.10 -1.36; Mo 0.00 1.58 -2.85; Mo 0.00 -1.59 -2.85; Mo -1.75 2.97 -1.41; Mo 1.75 -2.98 -1.41; Mo 1.71 3.26 -1.42; Mo -1.71 -3.27 -1.42"}, "other site 2": {"energy_over_the_lowest_site_eV": 0.034, "place": "a bridge", "nearest_neighbours_A": "2 Mo at 1.90", "height_over_the_clean_slab's_outermost_atom_A": 1.41, "most_displaced_atom_of_the_slab": "Mo, by 0.38 Å", "adatom's_Bader_charge_e": -0.43, "adatom's_Hirshfeld_moment_muB": 0.0, "change_in_the_work_function_eV": 0.02, "atoms_around_the_adatom_A": "H 0.00 0.00 0.00; Mo 1.33 0.12 -1.34; Mo -1.33 -0.12 -1.34; Mo -0.01 1.59 -2.84; Mo 0.01 -1.60 -2.84; Mo 1.78 2.97 -1.39; Mo -1.78 -2.98 -1.39; Mo -1.65 3.19 -1.44; Mo 1.65 -3.20 -1.44"}}, "in_the_other_searches": {"r²SCAN+rVV10": {"lowest site": {"place": "a bridge", "nearest_neighbours_A": "2 Mo at 1.92", "size_of_the_adatom's_moment_muB": 0.0}, "saddle of the easiest hop": {"place": "0.2 Å from a fourfold hollow", "nearest_neighbours_A": "1 Mo at 1.96, 1 Mo at 2.09, 1 Mo at 2.20", "size_of_the_adatom's_moment_muB": 0.0}}, "RPBE": {"lowest site": {"place": "a bridge", "nearest_neighbours_A": "2 Mo at 1.93", "size_of_the_adatom's_moment_muB": 0.0}, "saddle of the easiest hop": {"place": "a bridge", "nearest_neighbours_A": "2 Mo at 1.93", "size_of_the_adatom's_moment_muB": 0.0}}}, "clean_surface": {"work_function_eV": {"PBEsol": 4.1, "r²SCAN+rVV10": 4.1, "RPBE": 3.81}, "top_layer's_d_band_centre_from_the_Fermi_level_eV": {"PBEsol": {"Mo": -0.02}}, "largest_Hirshfeld_moment_of_an_atom_muB": {"PBEsol": 0.0, "r²SCAN+rVV10": 0.7, "RPBE": 0.0}}, "free_atom": {"moment_muB": {"PBEsol": 1.0, "r²SCAN+rVV10": 1.0, "RPBE": 1.0}}, "notes_on_the_results": {"doubts": ["The search in PBEsol, r²SCAN+rVV10 and RPBE ended with a site or path that DFT hadn't converged and that might change a barrier.", "The clean slab is magnetic in r²SCAN+rVV10 (up to 0.70 μB on an atom), but not in PBEsol and RPBE. That magnetism may be an error of the functional, which its values then carry."]}, "run_times": ["r²SCAN+rVV10 relaxation of a bulk metal in the DFT code (1 atoms): 9 s on 8 vCPUs (AMD EPYC).", "r²SCAN+rVV10 relaxation of a clean slab (96 atoms): 3,451 s on 16 vCPUs (AMD EPYC).", "PBEsol relaxation of a bulk metal in the DFT code (1 atoms): 7 s on 8 vCPUs (AMD EPYC).", "PBEsol relaxation of a clean slab, 2 runs (96 atoms): 278 to 531 s each on 16 vCPUs (AMD EPYC).", "search for sites and paths on the learned potential PET-MAD-S v1.6.0 (97 atoms): 225 s on 8 vCPUs (Intel Xeon).", "PBEsol single points that steer the search in the DFT code, 6 runs (97 atoms): 92 to 468 s each on 16 vCPUs (AMD EPYC 9755, Intel Xeon, Intel Xeon 6975P-C).", "search for sites and paths on the learned potential PET-OMat-S v1.0.0, corrected to the DFT points so far, 18 runs (97 atoms): 580 to 2,567 s each on 8 vCPUs (AMD EPYC, Intel Xeon).", "PBEsol points that settle a minimum, and its search for lower states, in the DFT code, 2 runs (97 atoms): 754 to 1,118 s each on 16 vCPUs (AMD EPYC, Intel Xeon).", "PBEsol points that settle a saddle, and its search for lower states, in the DFT code, 19 runs (97 atoms): 302 to 3,779 s each on 16 vCPUs (AMD EPYC, Intel Xeon).", "PBEsol points that settle a minimum, and its search for lower states, in the DFT code (97 atoms): 94 s on one H100.", "PBEsol single points that steer the search in the DFT code (97 atoms): 10 s on one H100.", "PBEsol points that settle a saddle, and its search for lower states, in the DFT code (97 atoms): 30 s on one H100.", "PBEsol single point of a clean slab, with the search for lower states, in the DFT code (96 atoms): 1,489 s on 16 vCPUs (Intel Xeon).", "PBEsol states of a free atom in the DFT code (1 atoms): 8 s on 8 vCPUs (AMD EPYC).", "r²SCAN+rVV10 single point of a clean slab, with the search for lower states, in the DFT code (96 atoms): 3,550 s on 16 vCPUs (Intel Xeon).", "r²SCAN+rVV10 states of a free atom in the DFT code (1 atoms): 43 s on 8 vCPUs (AMD EPYC).", "r²SCAN+rVV10 points that settle a saddle, and its search for lower states, in the DFT code, 36 runs (97 atoms): 63 to 611 s each on one H100.", "r²SCAN+rVV10 points that settle a minimum, and its search for lower states, in the DFT code, 7 runs (97 atoms): 57 to 105 s each on one H100.", "r²SCAN+rVV10 single points that steer the search in the DFT code, 14 runs (97 atoms): 23 to 96 s each on one H100.", "search for sites and paths on the learned potential PET-OMat-S v1.0.0, corrected to the DFT points so far, 20 runs (97 atoms): 406 to 2,510 s each on 16 vCPUs (AMD EPYC, Intel Xeon).", "RPBE relaxation of a bulk metal in the DFT code (1 atoms): 7 s on 8 vCPUs (AMD EPYC).", "RPBE relaxation of a clean slab, 2 runs (96 atoms): 254 to 824 s each on 16 vCPUs (AMD EPYC).", "RPBE single point of a clean slab, with the search for lower states, in the DFT code (96 atoms): 3,138 s on 16 vCPUs (Intel Xeon).", "RPBE states of a free atom in the DFT code (1 atoms): 10 s on 8 vCPUs (AMD EPYC).", "RPBE points that settle a saddle, and its search for lower states, in the DFT code, 43 runs (97 atoms): 30 to 187 s each on one H100.", "RPBE points that settle a minimum, and its search for lower states, in the DFT code, 6 runs (97 atoms): 51 to 94 s each on one H100.", "RPBE single points that steer the search in the DFT code, 14 runs (97 atoms): 11 to 36 s each on one H100."]}